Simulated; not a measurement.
{"formula": "Mg3Rh4Ga", "space_group": "R-3m", "property": "electric field gradients and quadrupole couplings", "method": {"name": "r²SCAN", "program": "dft", "known_error": "In our tests on 74 crystals, 83 quadrupole couplings of various elements lay typically 10% from the measured ones, and within 25% four times in five, though small ones can be far off."}, "notes": ["The gradients are for atoms at rest. Vzz is the tensor's principal value of largest size. A coupling is the size of eQVzz/h, for the isotope's tabulated quadrupole moment Q (Stone, IAEA, INDC(NDS)-0833, 2021). A site's number counts its element's sites in the structure's order."], "caution": "Some of these results are doubtful; see the notes after them.", "structure": {"cell": {"a": 4.326, "c": 21.188}, "sites": [["Mg", "3a", 0, 0, 0], ["Mg", "6c", 0, 0, 0.2515], ["Rh", "6c", 0, 0, 0.1281], ["Rh", "6c", 0, 0, 0.3785], ["Ga", "3b", 0, 0, 0.5]], "relaxed_in": "r²SCAN", "starting_structure": "a calculated one from the Alexandria database"}, "values": {"sites": {"Mg1": {"Vzz_1e21_V_per_m2": 0.13, "asymmetry": 0.0, "isotope": "25Mg", "quadrupole_coupling_size_MHz": 0.628, "highest_NQR_line_MHz": 0.189}, "Mg2": {"Vzz_1e21_V_per_m2": 0.01}, "Rh1": {"Vzz_1e21_V_per_m2": 0.37, "asymmetry": 0.0}, "Rh2": {"Vzz_1e21_V_per_m2": -0.49, "asymmetry": 0.0}, "Ga": {"Vzz_1e21_V_per_m2": -1.09, "asymmetry": 0.0, "Vzz_axis": "along c (towards a neighbouring Rh)", "isotope": "69Ga", "quadrupole_coupling_size_MHz": 4.51, "highest_NQR_line_MHz": 2.26}}}, "ground_state": {"method": "r²SCAN", "program": "dft", "energy_above_hull_meV_per_atom": 0, "magnetic_order": "none"}, "notes_on_the_results": {"notes": ["By Löwdin's projections, Ga's p orbital along the axis of Vzz holds 0.86 electrons, and the two across it 0.83 each on average. These counts move charge from anions to cations, so they compare only between sites with like neighbours, and to about 0.03 electron. In our tests an imbalance of under 0.2 electron followed the gradient poorly.", "At Mg1, Mg2, Rh1 and Rh2, a coarser mesh of k-points may change the gradient by up to a quarter, or by 0.04 × 10²¹ V/m² where it is small.", "At Mg2 the asymmetry comes out as 0.00, and 25Mg's coupling and highest NQR line as 0.044 and 0.013 MHz. Only Vzz is given as a value, and it shows only that the gradient is near zero, since in a metal so small a one may be mostly the k-mesh's noise."]}, "run_times": {"this_property": ["r²SCAN single point with electric field gradients (8 atoms, 4,000 k-points): 21 s on 16 vCPUs (AMD EPYC).", "r²SCAN single point with electric field gradients (8 atoms, 1,728 k-points): 30 s on 4 vCPUs (AMD EPYC).", "r²SCAN single point (8 atoms, 864 k-points): 25 s on 4 vCPUs (AMD EPYC).", "Together these used 9.3 vCPU-minutes."]}}